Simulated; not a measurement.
{"formula": "Sc2Co5B4", "space_group": "Fmmm", "property": "relaxed structure and formation energy", "method": {"name": "r²SCAN", "program": "dft", "known_error": "On alloys and other crystals with few anions or none in our tests, it missed measured formation enthalpies by 0.05 eV per atom and volumes by 1.5% on average. Its competing phases and elements may have used any of our builds. Put on one zero, their energies agreed within 0.13 meV per atom in nine of ten, but about one magnetic run in fifty ended in another state."}, "notes": ["A learned potential took the relaxation's first steps, and DFT finished it. No distortion of lower symmetry was looked for, except any that an order of spins or orbitals brings, so the crystal may be unstable against one.", "The hull is built from a list of measured and predicted phases of these elements, in the same method. Most of those were relaxed by a learned potential and then loosely by DFT, which in a few left the potential's cell as it was.", "In our tests the cohesive energies of 22 transition metals missed by 0.4 eV per atom on average, and a compound carries its elements' errors in proportion.", "The states at the Fermi level are averaged over about 0.1 eV.", "A label such as Co1 counts that element's sites, in the structure's order.", "The formation energy is relative to hcp Sc (ferromagnetic in r²SCAN, unlike the real metal; the moments lower that metal by about 40 meV per Sc atom), ferromagnetic fcc Co (lower in r²SCAN than its usual form) and α-rhombohedral B.", "Our list of phases has no other structure of this formula, so none was compared.", "r²SCAN puts the magnetic metals Cr, Fe and Co too low in energy beside many of their compounds, so one that has been made can seem unstable, most of all where that element is among its competing phases. In our tests, the formation energies of CoSb, Co₂P, Zr₂Co, HfCo₂, FeGe, FeSi and Cr₃Si lay about 0.1 to 0.2 eV per atom above measured ones, but those of Pt's alloys with Cr or Fe (CrPt₃, FePt, FePt₃ and Fe₃Pt) lay about as far below."], "structure": {"cell": {"a": 4.907, "b": 8.78, "c": 10.549}, "sites": [["Sc", "8i", 0, 0, 0.3598], ["Co", "4a", 0, 0, 0], ["Co", "8e", 0.25, 0.25, 0], ["Co", "8f", 0.25, 0.25, 0.25], ["B", "16m", 0, 0.1499, 0.135]], "relaxed_in": "r²SCAN", "before_relaxation": {"source": "a calculated one from the Alexandria database", "space_group": "Fmmm", "cell": {"a": 4.931, "b": 8.847, "c": 10.634}, "sites": [["Sc", "8i", 0, 0, 0.3581], ["Co", "4a", 0, 0, 0], ["Co", "8e", 0.25, 0.25, 0], ["Co", "8f", 0.25, 0.25, 0.25], ["B", "16m", 0, 0.1479, 0.1358]]}}, "values": {"formation_energy_eV_per_atom": -0.479, "energy_above_hull_meV_per_atom": 32, "cohesive_energy_eV_per_atom": 5.61, "band_gap_eV": 0.0, "states_at_fermi_level_per_eV_per_atom": 0.38, "unenhanced_sommerfeld_coefficient_mJ_per_K2_per_mol_of_atoms": 0.89, "density_g_per_cm3": 6.25, "volume_Å3_per_atom": 10.33, "magnetic_order": "none", "dimensions_of_bonding": 3, "is_polar": false, "nearest_neighbours_Å": {"Co–B": 1.94, "Sc–B": 2.71}, "neighbours": {"Sc": "8 B (2 at 2.71, 4 at 2.78 and 2 at 3.07 Å), 10 Co (4 at 2.77, 2 at 2.86 and 4 at 2.92 Å) and 3 Sc (1 at 2.96 and 2 at 3.37 Å)", "Co1": "4 B at 1.94 Å, 4 Co at 2.51 Å and 4 Sc at 2.86 Å", "Co2": "4 B at 2.08 Å, 6 Co (2 at 2.45, 2 at 2.51 and 2 at 2.64 Å) and 4 Sc at 2.92 Å", "Co3": "4 B at 1.94 Å, 4 Co (2 at 2.45 and 2 at 2.64 Å) and 4 Sc at 2.77 Å [CoB₄ tetrahedron, angles 101 to 126°]", "B": "5 Co (3 at 1.94 and 2 at 2.08 Å) and 3 Sc (1 at 2.71 and 2 at 2.78 Å)"}, "lowest_mixture_of_other_formulas": [{"formula": "ScCo2B2", "space_group": "I4/mmm", "share_of_atoms": 0.909, "formation_energy_eV_per_atom": -0.562, "structure_is_by_analogy": true}, {"formula": "Co", "share_of_atoms": 0.091}], "energy_above_that_mixture_meV_per_atom": 32}, "notes_on_the_results": {"notes": ["The relaxed crystal is itself among the listed phases, one from Alexandria.", "No lower state came from starting with parallel or opposed spins."]}, "run_times": {"relaxation_and_ground_state": ["The learned potential PET-OMat, first guess at the structure, which DFT may not use (11 atoms): 9 s on 4 vCPUs (Intel Xeon).", "r²SCAN single point, 3 runs (11 atoms): from 11 s (96 k-points, spin-polarised) to 20 s (800 k-points) on 4 vCPUs (AMD EPYC), summing to 42 s.", "r²SCAN single point, 12 runs (spin-polarised, light settings): from 10 s (11 atoms, 8×8×8 k-mesh) to 47 s (22 atoms, 256 k-points) on 16 vCPUs (AMD EPYC), summing to 3.8 min.", "r²SCAN relaxation (11 atoms, 360 k-points, 6 steps): 11 s on 16 vCPUs (AMD EPYC).", "r²SCAN single point with band energies (11 atoms, 8×8×8 k-mesh, bands at 313 k-points): 13 s on 16 vCPUs (AMD EPYC).", "Together these used 70 vCPU-minutes."]}}